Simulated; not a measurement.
{"material": "amorphous Hf₀.₈Zn₀.₂O₁.₈ on GaN", "family": "amorphous insulators on GaN and silicon carbide", "design": {"channel": "GaN", "host": "Hf", "guest": "Zn", "share": 0.2, "nitrogen": 0}, "what": "one periodic stack of amorphous Hf₀.₈Zn₀.₂O₁.₈ and GaN(0001), with two interfaces", "formula": "Ga120Hf32Zn8H18N120O81", "method": "Quenched from the melt with the learned potential PET-MAD, and partly relaxed in r²SCAN with the channel's inner planes held. The barriers use this stack's line-up, HSE06 edges for the channel, and dielectric-dependent PBE0 edges for the vibrating glass. The channel is two mirrored halves, whose backs are capped with hydrogen and face each other across a gap.", "check_against_measurements": {"summary": "Barriers for holes were compared with 18 photoemission values from three groups, mostly of simple oxides on GaN. A change of insulator within one group's values was 0.63 eV off, against 1.03 eV for predicting no change, but among the metal oxides alone it was hardly better than predicting no change. Barriers for electrons failed the same check (1.6 eV off, no better than no change), and oxynitrides, the interface's own dipole and the other properties are unchecked.", "properties": {"barrier for holes": {"bar": "missed, with an error in a change of 0.63 eV, where 0.5 was allowed and predicting no change gives 1.03", "least_change_taken_as_resolved": "0.65 eV"}}, "failed": {"barrier for electrons": "an error in a change of 1.63 eV, against a bar of 0.50 and 1.60 for predicting no change"}}, "known_limit": "Against 12 measured cases on GaN and SiC, ten of this method's conduction edges were within about 0.8 eV, as often high as low. MgO's was about 3 eV too low, and that of an oxide of Al and Ti 1.5 eV too high. So a change in the barrier for electrons between insulators was no better than predicting none.", "caveats": ["By our own rule, a cell is partly crystallised if its cations' strongest Bragg peak is over half a perfect crystal's. Glassy ones have 0.15 to 0.4 of it, and some lie between.", "The hybrid's gaps of these glasses can miss those of real films by about 2 eV either way. Silica's is 9.9 eV against a measured 8.9 (Afanas'ev and Stesmans, 2000), and MgO's barriers on GaN are 2.3 eV for holes and 0.1 for electrons, against a measured 1.2 and 2.8 (Supardan and colleagues, 2019)."], "against_photoemission": "This very pair wasn't compared. In the check's HfO₂ on GaN, the barrier for holes is 0.31 eV above the median of 2 series of measurements (whose values span 1.3 eV). This design may miss by another amount.", "quench_ps": 13.8, "partly_crystallised": false, "strongest_bragg_peak_of_the_cations": 0.299, "barriers_ev": {"electrons": 2.083, "holes": 0.645}, "r2scan_gap_at_one_k_point_ev": 2.372, "largest_force_left_ev_angstrom": 0.117, "structure_from_learned_potential": {"lattice_angstrom": [[9.567, 5.524, 0.0], [-9.567, 5.524, 0.0], [0.0, 0.0, 46.737]], "sites_fractional": [["Ga", 0.0011, 0.4973, 0.6003], ["Ga", 0.1582, 0.8291, 0.5983], ["Ga", 0.9993, 0.0006, 0.601], ["Ga", 0.1664, 0.3336, 0.6007], ["Ga", 0.3301, 0.6708, 0.6023], ["Ga", 0.3296, 0.166, 0.6015], ["Ga", 0.5009, 0.5068, 0.6017], ["Ga", 0.667, 0.8412, 0.6027], ["Ga", 0.4935, 0.9986, 0.6002], ["Ga", 0.6655, 0.3357, 0.5929], ["Ga", 0.8322, 0.6717, 0.6001], ["Ga", 0.8338, 0.168, 0.6006], ["N", 0.1628, 0.6645, 0.5859], ["N", 0.3286, 0.9999, 0.5868], ["N", 0.1654, 0.1668, 0.5867], ["N", 0.3336, 0.5043, 0.5879], ["N", 0.4996, 0.8356, 0.5872], ["N", 0.4983, 0.3371, 0.587], ["N", 0.665, 0.6713, 0.5877], ["N", 0.8331, 0.0023, 0.5869], ["N", 0.664, 0.1666, 0.5872], ["N", 0.8335, 0.5032, 0.5867], ["N", 0.9957, 0.834, 0.5855], ["N", 0.9995, 0.3311, 0.5863], ["Ga", 0.1669, 0.6663, 0.5446], ["Ga", 0.3327, 0.0003, 0.5449], ["Ga", 0.1659, 0.1664, 0.5451], ["Ga", 0.3332, 0.501, 0.5456], ["Ga", 0.5001, 0.8328, 0.5454], ["Ga", 0.4976, 0.3339, 0.5443], ["Ga", 0.6662, 0.6677, 0.5454], ["Ga", 0.8333, 0.9996, 0.5452], ["Ga", 0.6666, 0.1647, 0.5441], ["Ga", 0.8357, 0.5026, 0.5441], ["Ga", 0.9995, 0.834, 0.5443], ["Ga", 0.0003, 0.3327, 0.5448], ["N", 0.0, 0.5, 0.5311], ["N", 0.1667, 0.8333, 0.5311], ["N", 0.0, 0.0, 0.5311], ["N", 0.1667, 0.3333, 0.5311], ["N", 0.3333, 0.6667, 0.5311], ["N", 0.3333, 0.1667, 0.5311], ["N", 0.5, 0.5, 0.5311], ["N", 0.6667, 0.8333, 0.5311], ["N", 0.5, 0.0, 0.5311], ["N", 0.6667, 0.3333, 0.5311], ["N", 0.8333, 0.6667, 0.5311], ["N", 0.8333, 0.1667, 0.5311], ["Ga", 0.0, 0.5, 0.4892], ["Ga", 0.1667, 0.8333, 0.4892], ["Ga", 0.0, 0.0, 0.4892], ["Ga", 0.1667, 0.3333, 0.4892], ["Ga", 0.3333, 0.6667, 0.4892], ["Ga", 0.3333, 0.1667, 0.4892], ["Ga", 0.5, 0.5, 0.4892], ["Ga", 0.6667, 0.8333, 0.4892], ["Ga", 0.5, 0.0, 0.4892], ["Ga", 0.6667, 0.3333, 0.4892], ["Ga", 0.8333, 0.6667, 0.4892], ["Ga", 0.8333, 0.1667, 0.4892], ["N", 0.1667, 0.6667, 0.4755], ["N", 0.3333, 1.0, 0.4755], ["N", 0.1667, 0.1667, 0.4755], ["N", 0.3333, 0.5, 0.4755], ["N", 0.5, 0.8333, 0.4755], ["N", 0.5, 0.3333, 0.4755], ["N", 0.6667, 0.6667, 0.4755], ["N", 0.8333, 1.0, 0.4755], ["N", 0.6667, 0.1667, 0.4755], ["N", 0.8333, 0.5, 0.4755], ["N", 0.0, 0.8333, 0.4755], ["N", 1.0, 0.3333, 0.4755], ["Ga", 0.1667, 0.6667, 0.4336], ["Ga", 0.3333, 1.0, 0.4336], ["Ga", 0.1667, 0.1667, 0.4336], ["Ga", 0.3333, 0.5, 0.4336], ["Ga", 0.5, 0.8333, 0.4336], ["Ga", 0.5, 0.3333, 0.4336], ["Ga", 0.6667, 0.6667, 0.4336], ["Ga", 0.8333, 1.0, 0.4336], ["Ga", 0.6667, 0.1667, 0.4336], ["Ga", 0.8333, 0.5, 0.4336], ["Ga", 0.0, 0.8333, 0.4336], ["Ga", 1.0, 0.3333, 0.4336], ["N", 0.0, 0.5, 0.4199], ["N", 0.1667, 0.8333, 0.4199], ["N", 0.0, 0.0, 0.4199], ["N", 0.1667, 0.3333, 0.4199], ["N", 0.3333, 0.6667, 0.4199], ["N", 0.3333, 0.1667, 0.4199], ["N", 0.5, 0.5, 0.4199], ["N", 0.6667, 0.8333, 0.4199], ["N", 0.5, 0.0, 0.4199], ["N", 0.6667, 0.3333, 0.4199], ["N", 0.8333, 0.6667, 0.4199], ["N", 0.8333, 0.1667, 0.4199], ["Ga", 0.0, 0.5, 0.378], ["Ga", 0.1667, 0.8333, 0.378], ["Ga", 0.0, 0.0, 0.378], ["Ga", 0.1667, 0.3333, 0.378], ["Ga", 0.3333, 0.6667, 0.378], ["Ga", 0.3333, 0.1667, 0.378], ["Ga", 0.5, 0.5, 0.378], ["Ga", 0.6667, 0.8333, 0.378], ["Ga", 0.5, 0.0, 0.378], ["Ga", 0.6667, 0.3333, 0.378], ["Ga", 0.8333, 0.6667, 0.378], ["Ga", 0.8333, 0.1667, 0.378], ["N", 0.1667, 0.6667, 0.3644], ["N", 0.3333, 1.0, 0.3644], ["N", 0.1667, 0.1667, 0.3644], ["N", 0.3333, 0.5, 0.3644], ["N", 0.5, 0.8333, 0.3644], ["N", 0.5, 0.3333, 0.3644], ["N", 0.6667, 0.6667, 0.3644], ["N", 0.8333, 1.0, 0.3644], ["N", 0.6667, 0.1667, 0.3644], ["N", 0.8333, 0.5, 0.3644], ["N", 0.0, 0.8333, 0.3644], ["N", 1.0, 0.3333, 0.3644], ["H", 0.3333, 1.0, 0.3425], ["H", 0.1667, 0.1667, 0.3425], ["H", 0.3333, 0.5, 0.3425], ["H", 0.5, 0.8333, 0.3425], ["H", 0.6667, 0.6667, 0.3425], ["H", 0.6667, 0.1667, 0.3425], ["H", 0.8333, 0.5, 0.3425], ["H", 0.0, 0.8333, 0.3425], ["H", 1.0, 0.3333, 0.3425], ["Ga", 0.0034, 0.5033, 0.0003], ["Ga", 0.1737, 0.8345, 0.0013], ["Ga", 0.9957, 0.9959, 0.9966], ["Ga", 0.1667, 0.3288, 0.0011], ["Ga", 0.3329, 0.6627, 0.0021], ["Ga", 0.328, 0.1599, 0.0033], ["Ga", 0.5003, 0.4972, 0.0003], ["Ga", 0.666, 0.829, 0.9977], ["Ga", 0.5033, 0.004, 0.0016], ["Ga", 0.6717, 0.332, 0.9988], ["Ga", 0.8346, 0.665, 0.9998], ["Ga", 0.8354, 0.1667, 0.0013], ["N", 0.1687, 0.6663, 0.015], ["N", 0.3362, 0.9989, 0.0158], ["N", 0.159, 0.1588, 0.0146], ["N", 0.3334, 0.4956, 0.0145], ["N", 0.5023, 0.8334, 0.0127], ["N", 0.5021, 0.3301, 0.0128], ["N", 0.6672, 0.6646, 0.0132], ["N", 0.8306, 0.9952, 0.0127], ["N", 0.671, 0.1687, 0.0147], ["N", 0.8345, 0.4999, 0.0137], ["N", 0.0028, 0.8337, 0.0119], ["N", 0.0025, 0.3357, 0.0135], ["Ga", 0.1667, 0.6665, 0.0562], ["Ga", 0.3338, 0.9995, 0.0567], ["Ga", 0.1645, 0.1648, 0.0559], ["Ga", 0.3333, 0.499, 0.056], ["Ga", 0.5013, 0.8337, 0.0552], ["Ga", 0.5013, 0.3334, 0.0552], ["Ga", 0.6669, 0.6668, 0.0552], ["Ga", 0.8332, 0.9987, 0.0549], ["Ga", 0.6675, 0.1676, 0.056], ["Ga", 0.8334, 0.5, 0.0554], ["Ga", 0.0005, 0.8343, 0.0547], ["Ga", 0.0005, 0.3341, 0.0555], ["N", 0.0, 0.5, 0.0693], ["N", 0.1667, 0.8333, 0.0693], ["N", 0.0, 0.0, 0.0693], ["N", 0.1667, 0.3333, 0.0693], ["N", 0.3333, 0.6667, 0.0693], ["N", 0.3333, 0.1667, 0.0693], ["N", 0.5, 0.5, 0.0693], ["N", 0.6667, 0.8333, 0.0693], ["N", 0.5, 0.0, 0.0693], ["N", 0.6667, 0.3333, 0.0693], ["N", 0.8333, 0.6667, 0.0693], ["N", 0.8333, 0.1667, 0.0693], ["Ga", 0.0, 0.5, 0.1111], ["Ga", 0.1667, 0.8333, 0.1111], ["Ga", 0.0, 0.0, 0.1111], ["Ga", 0.1667, 0.3333, 0.1111], ["Ga", 0.3333, 0.6667, 0.1111], ["Ga", 0.3333, 0.1667, 0.1111], ["Ga", 0.5, 0.5, 0.1111], ["Ga", 0.6667, 0.8333, 0.1111], ["Ga", 0.5, 0.0, 0.1111], ["Ga", 0.6667, 0.3333, 0.1111], ["Ga", 0.8333, 0.6667, 0.1111], ["Ga", 0.8333, 0.1667, 0.1111], ["N", 0.1667, 0.6667, 0.1248], ["N", 0.3333, 1.0, 0.1248], ["N", 0.1667, 0.1667, 0.1248], ["N", 0.3333, 0.5, 0.1248], ["N", 0.5, 0.8333, 0.1248], ["N", 0.5, 0.3333, 0.1248], ["N", 0.6667, 0.6667, 0.1248], ["N", 0.8333, 1.0, 0.1248], ["N", 0.6667, 0.1667, 0.1248], ["N", 0.8333, 0.5, 0.1248], ["N", 0.0, 0.8333, 0.1248], ["N", 1.0, 0.3333, 0.1248], ["Ga", 0.1667, 0.6667, 0.1667], ["Ga", 0.3333, 1.0, 0.1667], ["Ga", 0.1667, 0.1667, 0.1667], ["Ga", 0.3333, 0.5, 0.1667], ["Ga", 0.5, 0.8333, 0.1667], ["Ga", 0.5, 0.3333, 0.1667], ["Ga", 0.6667, 0.6667, 0.1667], ["Ga", 0.8333, 1.0, 0.1667], ["Ga", 0.6667, 0.1667, 0.1667], ["Ga", 0.8333, 0.5, 0.1667], ["Ga", 0.0, 0.8333, 0.1667], ["Ga", 1.0, 0.3333, 0.1667], ["N", 0.0, 0.5, 0.1804], ["N", 0.1667, 0.8333, 0.1804], ["N", 0.0, 0.0, 0.1804], ["N", 0.1667, 0.3333, 0.1804], ["N", 0.3333, 0.6667, 0.1804], ["N", 0.3333, 0.1667, 0.1804], ["N", 0.5, 0.5, 0.1804], ["N", 0.6667, 0.8333, 0.1804], ["N", 0.5, 0.0, 0.1804], ["N", 0.6667, 0.3333, 0.1804], ["N", 0.8333, 0.6667, 0.1804], ["N", 0.8333, 0.1667, 0.1804], ["Ga", 0.0, 0.5, 0.2223], ["Ga", 0.1667, 0.8333, 0.2223], ["Ga", 0.0, 0.0, 0.2223], ["Ga", 0.1667, 0.3333, 0.2223], ["Ga", 0.3333, 0.6667, 0.2223], ["Ga", 0.3333, 0.1667, 0.2223], ["Ga", 0.5, 0.5, 0.2223], ["Ga", 0.6667, 0.8333, 0.2223], ["Ga", 0.5, 0.0, 0.2223], ["Ga", 0.6667, 0.3333, 0.2223], ["Ga", 0.8333, 0.6667, 0.2223], ["Ga", 0.8333, 0.1667, 0.2223], ["N", 0.1667, 0.6667, 0.236], ["N", 0.3333, 1.0, 0.236], ["N", 0.1667, 0.1667, 0.236], ["N", 0.3333, 0.5, 0.236], ["N", 0.5, 0.8333, 0.236], ["N", 0.5, 0.3333, 0.236], ["N", 0.6667, 0.6667, 0.236], ["N", 0.8333, 1.0, 0.236], ["N", 0.6667, 0.1667, 0.236], ["N", 0.8333, 0.5, 0.236], ["N", 0.0, 0.8333, 0.236], ["N", 1.0, 0.3333, 0.236], ["H", 0.3333, 1.0, 0.2578], ["H", 0.1667, 0.1667, 0.2578], ["H", 0.3333, 0.5, 0.2578], ["H", 0.5, 0.8333, 0.2578], ["H", 0.6667, 0.6667, 0.2578], ["H", 0.6667, 0.1667, 0.2578], ["H", 0.8333, 0.5, 0.2578], ["H", 0.0, 0.8333, 0.2578], ["H", 1.0, 0.3333, 0.2578], ["Hf", 0.2002, 0.6935, 0.9368], ["Zn", 0.6734, 0.6906, 0.6575], ["O", 0.9453, 0.2605, 0.754], ["O", 0.5918, 0.101, 0.6965], ["Hf", 0.3637, 0.0333, 0.9363], ["Hf", 0.0642, 0.2919, 0.7189], ["O", 0.5214, 0.0303, 0.9103], ["O", 0.9367, 0.4138, 0.8119], ["O", 0.296, 0.1323, 0.9646], ["Hf", 0.3896, 0.4215, 0.7297], ["O", 0.6386, 0.4805, 0.8525], ["Hf", 0.8136, 0.7893, 0.9302], ["O", 0.2485, 0.4698, 0.7465], ["O", 0.0585, 0.3544, 0.9132], ["O", 0.994, 0.9804, 0.6401], ["O", 0.8761, 0.9571, 0.7558], ["O", 0.1958, 0.9561, 0.686], ["O", 0.3667, 0.7239, 0.9107], ["Hf", 0.0246, 0.7537, 0.8822], ["O", 0.9595, 0.8937, 0.9006], ["Hf", 0.7638, 0.442, 0.8286], ["O", 0.7524, 0.2396, 0.85], ["O", 0.936, 0.5992, 0.8517], ["O", 0.3788, 0.5085, 0.8583], ["O", 0.8434, 0.6646, 0.7397], ["O", 0.2531, 0.3819, 0.6959], ["O", 0.9546, 0.8726, 0.7997], ["O", 0.318, 0.7072, 0.6398], ["O", 0.7244, 0.0409, 0.8021], ["Hf", 0.4729, 0.6465, 0.9348], ["O", 0.8308, 0.67, 0.6401], ["O", 0.477, 0.365, 0.763], ["O", 0.0482, 0.6065, 0.7523], ["O", 0.004, 0.4216, 0.7033], ["Hf", 0.5917, 0.2725, 0.7095], ["O", 0.217, 0.7627, 0.8571], ["O", 0.2333, 0.569, 0.8046], ["O", 0.8307, 0.6371, 0.9063], ["O", 0.2264, 0.8483, 0.9629], ["Zn", 0.8555, 0.006, 0.662], ["O", 0.1603, 0.2895, 0.9624], ["O", 0.6389, 0.893, 0.7216], ["Hf", 0.2307, 0.6199, 0.7652], ["O", 0.4069, 0.0354, 0.8535], ["O", 0.6509, 0.7913, 0.9577], ["Hf", 0.2428, 0.9386, 0.825], ["O", 0.8204, 0.1132, 0.909], ["O", 0.6301, 0.7043, 0.9042], ["O", 0.48, 0.0063, 0.64], ["O", 0.8053, 0.5688, 0.7957], ["Zn", 0.6555, 0.0888, 0.6601], ["Hf", 0.0723, 0.0589, 0.7722], ["Hf", 0.4029, 0.8821, 0.8802], ["O", 0.6144, 0.2633, 0.8062], ["O", 0.7133, 0.3417, 0.9596], ["Hf", 0.9052, 0.5209, 0.718], ["O", 0.3256, 0.6458, 0.9626], ["O", 0.3477, 0.8148, 0.699], ["O", 0.3413, 0.1957, 0.6397], ["O", 0.2573, 0.1006, 0.799], ["Hf", 0.6931, 0.1664, 0.9344], ["O", 0.441, 0.0992, 0.7402], ["O", 0.8429, 0.1719, 0.9617], ["Hf", 0.0006, 0.1717, 0.9349], ["O", 0.7443, 0.4074, 0.6852], ["O", 0.0302, 0.2011, 0.8651], ["Zn", 0.0029, 0.3253, 0.6596], ["O", 0.0418, 0.6128, 0.9093], ["O", 0.1172, 0.9138, 0.7538], ["O", 0.3584, 0.465, 0.9134], ["O", 0.5616, 0.5934, 0.7203], ["O", 0.4366, 0.3086, 0.6986], ["O", 0.1073, 0.9296, 0.855], ["Hf", 0.4467, 0.1785, 0.7799], ["Hf", 0.4863, 0.9286, 0.7265], ["O", 0.5209, 0.0522, 0.9632], ["Hf", 0.3377, 0.3025, 0.9382], ["Hf", 0.9813, 0.7323, 0.7738], ["Hf", 0.8589, 0.5115, 0.9338], ["O", 0.1316, 0.7515, 0.8035], ["O", 0.9819, 0.6668, 0.6877], ["Hf", 0.5859, 0.0694, 0.8294], ["O", 0.3919, 0.7991, 0.7587], ["O", 0.7222, 0.3785, 0.7408], ["Hf", 0.1069, 0.5837, 0.8318], ["O", 0.1363, 0.8191, 0.6377], ["O", 0.4764, 0.4866, 0.9607], ["Zn", 0.2299, 0.0366, 0.7224], ["O", 0.9734, 0.4607, 0.6383], ["O", 0.8323, 0.6599, 0.9597], ["O", 0.0218, 0.5468, 0.9613], ["O", 0.6786, 0.8554, 0.6422], ["Hf", 0.0086, 0.8432, 0.6677], ["O", 0.8287, 0.8224, 0.6886], ["O", 0.9623, 0.1596, 0.6885], ["Hf", 0.9005, 0.2307, 0.7935], ["Hf", 0.2081, 0.3809, 0.8816], ["Zn", 0.8696, 0.5292, 0.6561], ["Hf", 0.7674, 0.8655, 0.7983], ["Hf", 0.583, 0.6158, 0.8623], ["O", 0.2334, 0.8749, 0.9088], ["Hf", 0.3097, 0.8547, 0.6604], ["O", 0.7934, 0.3377, 0.9084], ["O", 0.4276, 0.0006, 0.8001], ["O", 0.1864, 0.1891, 0.7394], ["Zn", 0.6716, 0.5237, 0.7639], ["O", 0.6628, 0.7142, 0.7719], ["O", 0.174, 0.3378, 0.6403], ["Hf", 0.9014, 0.2768, 0.8798], ["O", 0.5057, 0.5145, 0.6427], ["O", 0.825, 0.16, 0.6404], ["O", 0.1725, 0.1964, 0.9095], ["O", 0.0198, 0.1564, 0.8024], ["Hf", 0.7345, 0.7874, 0.7291], ["O", 0.0871, 0.4538, 0.8641], ["O", 0.5537, 0.9099, 0.8545], ["O", 0.9511, 0.9781, 0.9565], ["Hf", 0.3413, 0.3461, 0.661], ["O", 0.4408, 0.2232, 0.9198], ["O", 0.6885, 0.7627, 0.8345], ["Zn", 0.0529, 0.0482, 0.8735]]}, "structure_after_r2scan": {"lattice_angstrom": [[9.567, 5.524, 0.0], [-9.567, 5.524, 0.0], [0.0, 0.0, 46.737]], "sites_fractional": [["Ga", 0.0012, 0.4968, 0.6004], ["Ga", 0.1588, 0.829, 0.5985], ["Ga", 0.9997, 0.0002, 0.6011], ["Ga", 0.1666, 0.3333, 0.6007], ["Ga", 0.3306, 0.6706, 0.6021], ["Ga", 0.3299, 0.166, 0.6014], ["Ga", 0.501, 0.5064, 0.6017], ["Ga", 0.6677, 0.8403, 0.6025], ["Ga", 0.494, 0.9982, 0.6003], ["Ga", 0.6657, 0.3355, 0.5931], ["Ga", 0.8327, 0.6712, 0.6003], ["Ga", 0.834, 0.1675, 0.6006], ["N", 0.163, 0.6643, 0.5859], ["N", 0.329, 0.9997, 0.5867], ["N", 0.1654, 0.1664, 0.5866], ["N", 0.3339, 0.5041, 0.5877], ["N", 0.5003, 0.8356, 0.5871], ["N", 0.4987, 0.3371, 0.5868], ["N", 0.6655, 0.6707, 0.5875], ["N", 0.8338, 0.0021, 0.5868], ["N", 0.6642, 0.1664, 0.587], ["N", 0.834, 0.503, 0.5866], ["N", 0.9962, 0.8338, 0.5855], ["N", 0.9997, 0.3309, 0.5862], ["Ga", 0.1669, 0.6663, 0.5448], ["Ga", 0.3326, 0.0001, 0.545], ["Ga", 0.1658, 0.1664, 0.5452], ["Ga", 0.3332, 0.501, 0.5457], ["Ga", 0.5002, 0.8328, 0.5455], ["Ga", 0.4976, 0.334, 0.5444], ["Ga", 0.6663, 0.6677, 0.5455], ["Ga", 0.8335, 0.9996, 0.5454], ["Ga", 0.6666, 0.1646, 0.5443], ["Ga", 0.8358, 0.5027, 0.5443], ["Ga", 0.9996, 0.834, 0.5445], ["Ga", 0.0005, 0.3328, 0.5449], ["N", 0.0, 0.5, 0.5311], ["N", 0.1667, 0.8333, 0.5311], ["N", 0.0, 0.0, 0.5311], ["N", 0.1667, 0.3333, 0.5311], ["N", 0.3333, 0.6667, 0.5311], ["N", 0.3333, 0.1667, 0.5311], ["N", 0.5, 0.5, 0.5311], ["N", 0.6667, 0.8333, 0.5311], ["N", 0.5, 0.0, 0.5311], ["N", 0.6667, 0.3333, 0.5311], ["N", 0.8333, 0.6667, 0.5311], ["N", 0.8333, 0.1667, 0.5311], ["Ga", 0.0, 0.5, 0.4892], ["Ga", 0.1667, 0.8333, 0.4892], ["Ga", 0.0, 0.0, 0.4892], ["Ga", 0.1667, 0.3333, 0.4892], ["Ga", 0.3333, 0.6667, 0.4892], ["Ga", 0.3333, 0.1667, 0.4892], ["Ga", 0.5, 0.5, 0.4892], ["Ga", 0.6667, 0.8333, 0.4892], ["Ga", 0.5, 0.0, 0.4892], ["Ga", 0.6667, 0.3333, 0.4892], ["Ga", 0.8333, 0.6667, 0.4892], ["Ga", 0.8333, 0.1667, 0.4892], ["N", 0.1667, 0.6667, 0.4755], ["N", 0.3333, 1.0, 0.4755], ["N", 0.1667, 0.1667, 0.4755], ["N", 0.3333, 0.5, 0.4755], ["N", 0.5, 0.8333, 0.4755], ["N", 0.5, 0.3333, 0.4755], ["N", 0.6667, 0.6667, 0.4755], ["N", 0.8333, 1.0, 0.4755], ["N", 0.6667, 0.1667, 0.4755], ["N", 0.8333, 0.5, 0.4755], ["N", 0.0, 0.8333, 0.4755], ["N", 1.0, 0.3333, 0.4755], ["Ga", 0.1667, 0.6667, 0.4336], ["Ga", 0.3333, 1.0, 0.4336], ["Ga", 0.1667, 0.1667, 0.4336], ["Ga", 0.3333, 0.5, 0.4336], ["Ga", 0.5, 0.8333, 0.4336], ["Ga", 0.5, 0.3333, 0.4336], ["Ga", 0.6667, 0.6667, 0.4336], ["Ga", 0.8333, 1.0, 0.4336], ["Ga", 0.6667, 0.1667, 0.4336], ["Ga", 0.8333, 0.5, 0.4336], ["Ga", 0.0, 0.8333, 0.4336], ["Ga", 1.0, 0.3333, 0.4336], ["N", 0.0, 0.5, 0.4199], ["N", 0.1667, 0.8333, 0.4199], ["N", 0.0, 0.0, 0.4199], ["N", 0.1667, 0.3333, 0.4199], ["N", 0.3333, 0.6667, 0.4199], ["N", 0.3333, 0.1667, 0.4199], ["N", 0.5, 0.5, 0.4199], ["N", 0.6667, 0.8333, 0.4199], ["N", 0.5, 0.0, 0.4199], ["N", 0.6667, 0.3333, 0.4199], ["N", 0.8333, 0.6667, 0.4199], ["N", 0.8333, 0.1667, 0.4199], ["Ga", 0.0, 0.5, 0.378], ["Ga", 0.1667, 0.8333, 0.378], ["Ga", 0.0, 0.0, 0.378], ["Ga", 0.1667, 0.3333, 0.378], ["Ga", 0.3333, 0.6667, 0.378], ["Ga", 0.3333, 0.1667, 0.378], ["Ga", 0.5, 0.5, 0.378], ["Ga", 0.6667, 0.8333, 0.378], ["Ga", 0.5, 0.0, 0.378], ["Ga", 0.6667, 0.3333, 0.378], ["Ga", 0.8333, 0.6667, 0.378], ["Ga", 0.8333, 0.1667, 0.378], ["N", 0.1667, 0.6667, 0.3644], ["N", 0.3333, 1.0, 0.3644], ["N", 0.1667, 0.1667, 0.3644], ["N", 0.3333, 0.5, 0.3644], ["N", 0.5, 0.8333, 0.3644], ["N", 0.5, 0.3333, 0.3644], ["N", 0.6667, 0.6667, 0.3644], ["N", 0.8333, 1.0, 0.3644], ["N", 0.6667, 0.1667, 0.3644], ["N", 0.8333, 0.5, 0.3644], ["N", 0.0, 0.8333, 0.3644], ["N", 1.0, 0.3333, 0.3644], ["H", 0.3333, 1.0, 0.3425], ["H", 0.1667, 0.1667, 0.3425], ["H", 0.3333, 0.5, 0.3425], ["H", 0.5, 0.8333, 0.3425], ["H", 0.6667, 0.6667, 0.3425], ["H", 0.6667, 0.1667, 0.3425], ["H", 0.8333, 0.5, 0.3425], ["H", 0.0, 0.8333, 0.3425], ["H", 1.0, 0.3333, 0.3425], ["Ga", 0.0041, 0.5042, 0.0], ["Ga", 0.1744, 0.835, 0.0008], ["Ga", 0.9966, 0.9965, 0.9963], ["Ga", 0.1671, 0.3294, 0.0008], ["Ga", 0.3335, 0.6633, 0.0018], ["Ga", 0.3285, 0.1606, 0.003], ["Ga", 0.5008, 0.4977, 0.0], ["Ga", 0.6667, 0.8295, 0.9974], ["Ga", 0.5038, 0.0049, 0.0013], ["Ga", 0.6726, 0.3327, 0.9986], ["Ga", 0.8348, 0.6653, 0.9995], ["Ga", 0.8359, 0.1671, 0.0011], ["N", 0.1695, 0.6672, 0.0148], ["N", 0.3368, 0.9994, 0.0156], ["N", 0.1598, 0.1595, 0.0145], ["N", 0.334, 0.4961, 0.0143], ["N", 0.503, 0.8342, 0.0125], ["N", 0.5028, 0.3307, 0.0126], ["N", 0.6677, 0.6652, 0.0131], ["N", 0.8317, 0.9959, 0.0126], ["N", 0.6718, 0.1694, 0.0146], ["N", 0.8355, 0.5006, 0.0135], ["N", 0.0034, 0.8341, 0.0118], ["N", 0.003, 0.3364, 0.0133], ["Ga", 0.1667, 0.6667, 0.056], ["Ga", 0.3338, 0.9996, 0.0565], ["Ga", 0.1644, 0.1649, 0.0557], ["Ga", 0.3333, 0.499, 0.0558], ["Ga", 0.5013, 0.8339, 0.055], ["Ga", 0.5013, 0.3335, 0.0551], ["Ga", 0.6669, 0.6669, 0.055], ["Ga", 0.8332, 0.9988, 0.0547], ["Ga", 0.6676, 0.1677, 0.0558], ["Ga", 0.8335, 0.5001, 0.0552], ["Ga", 0.0005, 0.8343, 0.0545], ["Ga", 0.0006, 0.3342, 0.0553], ["N", 0.0, 0.5, 0.0693], ["N", 0.1667, 0.8333, 0.0693], ["N", 0.0, 0.0, 0.0693], ["N", 0.1667, 0.3333, 0.0693], ["N", 0.3333, 0.6667, 0.0693], ["N", 0.3333, 0.1667, 0.0693], ["N", 0.5, 0.5, 0.0693], ["N", 0.6667, 0.8333, 0.0693], ["N", 0.5, 0.0, 0.0693], ["N", 0.6667, 0.3333, 0.0693], ["N", 0.8333, 0.6667, 0.0693], ["N", 0.8333, 0.1667, 0.0693], ["Ga", 0.0, 0.5, 0.1111], ["Ga", 0.1667, 0.8333, 0.1111], ["Ga", 0.0, 0.0, 0.1111], ["Ga", 0.1667, 0.3333, 0.1111], ["Ga", 0.3333, 0.6667, 0.1111], ["Ga", 0.3333, 0.1667, 0.1111], ["Ga", 0.5, 0.5, 0.1111], ["Ga", 0.6667, 0.8333, 0.1111], ["Ga", 0.5, 0.0, 0.1111], ["Ga", 0.6667, 0.3333, 0.1111], ["Ga", 0.8333, 0.6667, 0.1111], ["Ga", 0.8333, 0.1667, 0.1111], ["N", 0.1667, 0.6667, 0.1248], ["N", 0.3333, 1.0, 0.1248], ["N", 0.1667, 0.1667, 0.1248], ["N", 0.3333, 0.5, 0.1248], ["N", 0.5, 0.8333, 0.1248], ["N", 0.5, 0.3333, 0.1248], ["N", 0.6667, 0.6667, 0.1248], ["N", 0.8333, 1.0, 0.1248], ["N", 0.6667, 0.1667, 0.1248], ["N", 0.8333, 0.5, 0.1248], ["N", 0.0, 0.8333, 0.1248], ["N", 1.0, 0.3333, 0.1248], ["Ga", 0.1667, 0.6667, 0.1667], ["Ga", 0.3333, 1.0, 0.1667], ["Ga", 0.1667, 0.1667, 0.1667], ["Ga", 0.3333, 0.5, 0.1667], ["Ga", 0.5, 0.8333, 0.1667], ["Ga", 0.5, 0.3333, 0.1667], ["Ga", 0.6667, 0.6667, 0.1667], ["Ga", 0.8333, 1.0, 0.1667], ["Ga", 0.6667, 0.1667, 0.1667], ["Ga", 0.8333, 0.5, 0.1667], ["Ga", 0.0, 0.8333, 0.1667], ["Ga", 1.0, 0.3333, 0.1667], ["N", 0.0, 0.5, 0.1804], ["N", 0.1667, 0.8333, 0.1804], ["N", 0.0, 0.0, 0.1804], ["N", 0.1667, 0.3333, 0.1804], ["N", 0.3333, 0.6667, 0.1804], ["N", 0.3333, 0.1667, 0.1804], ["N", 0.5, 0.5, 0.1804], ["N", 0.6667, 0.8333, 0.1804], ["N", 0.5, 0.0, 0.1804], ["N", 0.6667, 0.3333, 0.1804], ["N", 0.8333, 0.6667, 0.1804], ["N", 0.8333, 0.1667, 0.1804], ["Ga", 0.0, 0.5, 0.2223], ["Ga", 0.1667, 0.8333, 0.2223], ["Ga", 0.0, 0.0, 0.2223], ["Ga", 0.1667, 0.3333, 0.2223], ["Ga", 0.3333, 0.6667, 0.2223], ["Ga", 0.3333, 0.1667, 0.2223], ["Ga", 0.5, 0.5, 0.2223], ["Ga", 0.6667, 0.8333, 0.2223], ["Ga", 0.5, 0.0, 0.2223], ["Ga", 0.6667, 0.3333, 0.2223], ["Ga", 0.8333, 0.6667, 0.2223], ["Ga", 0.8333, 0.1667, 0.2223], ["N", 0.1667, 0.6667, 0.236], ["N", 0.3333, 1.0, 0.236], ["N", 0.1667, 0.1667, 0.236], ["N", 0.3333, 0.5, 0.236], ["N", 0.5, 0.8333, 0.236], ["N", 0.5, 0.3333, 0.236], ["N", 0.6667, 0.6667, 0.236], ["N", 0.8333, 1.0, 0.236], ["N", 0.6667, 0.1667, 0.236], ["N", 0.8333, 0.5, 0.236], ["N", 0.0, 0.8333, 0.236], ["N", 1.0, 0.3333, 0.236], ["H", 0.3333, 1.0, 0.2578], ["H", 0.1667, 0.1667, 0.2578], ["H", 0.3333, 0.5, 0.2578], ["H", 0.5, 0.8333, 0.2578], ["H", 0.6667, 0.6667, 0.2578], ["H", 0.6667, 0.1667, 0.2578], ["H", 0.8333, 0.5, 0.2578], ["H", 0.0, 0.8333, 0.2578], ["H", 1.0, 0.3333, 0.2578], ["Hf", 0.2014, 0.6935, 0.9363], ["Zn", 0.6742, 0.6887, 0.6584], ["O", 0.9449, 0.2613, 0.7543], ["O", 0.5911, 0.1035, 0.6965], ["Hf", 0.3639, 0.0344, 0.936], ["Hf", 0.0632, 0.2902, 0.7191], ["O", 0.5224, 0.0324, 0.9102], ["O", 0.9424, 0.4179, 0.8113], ["O", 0.2968, 0.1335, 0.9644], ["Hf", 0.3918, 0.4268, 0.7293], ["O", 0.6415, 0.479, 0.8525], ["Hf", 0.8145, 0.7892, 0.93], ["O", 0.2488, 0.4723, 0.7458], ["O", 0.0594, 0.3546, 0.9129], ["O", 0.9935, 0.9785, 0.6399], ["O", 0.8745, 0.9567, 0.7559], ["O", 0.1974, 0.9561, 0.686], ["O", 0.3685, 0.7244, 0.9101], ["Hf", 0.0274, 0.7548, 0.882], ["O", 0.9596, 0.894, 0.9003], ["Hf", 0.7676, 0.4417, 0.8288], ["O", 0.7579, 0.2442, 0.8492], ["O", 0.9407, 0.6014, 0.8514], ["O", 0.3805, 0.5018, 0.8576], ["O", 0.8435, 0.6638, 0.7395], ["O", 0.2511, 0.3809, 0.6958], ["O", 0.9507, 0.8707, 0.7993], ["O", 0.3197, 0.7083, 0.6394], ["O", 0.7272, 0.0411, 0.8023], ["Hf", 0.4735, 0.647, 0.9345], ["O", 0.8307, 0.6678, 0.64], ["O", 0.4785, 0.3634, 0.7613], ["O", 0.0492, 0.6064, 0.7521], ["O", 0.004, 0.4205, 0.7027], ["Hf", 0.5908, 0.274, 0.7103], ["O", 0.2226, 0.7654, 0.8564], ["O", 0.2392, 0.5718, 0.8047], ["O", 0.8335, 0.6384, 0.9059], ["O", 0.2261, 0.8485, 0.9625], ["Zn", 0.8543, 0.0043, 0.6623], ["O", 0.1597, 0.2902, 0.9622], ["O", 0.641, 0.8952, 0.7215], ["Hf", 0.232, 0.6212, 0.7653], ["O", 0.4109, 0.0374, 0.8534], ["O", 0.6519, 0.7921, 0.9575], ["Hf", 0.2464, 0.938, 0.8249], ["O", 0.8215, 0.1151, 0.9086], ["O", 0.6308, 0.7023, 0.9042], ["O", 0.4809, 0.0068, 0.6399], ["O", 0.8068, 0.5674, 0.7959], ["Zn", 0.6573, 0.0962, 0.6602], ["Hf", 0.0712, 0.0579, 0.7725], ["Hf", 0.407, 0.8846, 0.88], ["O", 0.6159, 0.2647, 0.806], ["O", 0.7149, 0.3431, 0.9595], ["Hf", 0.9065, 0.52, 0.7183], ["O", 0.3268, 0.6471, 0.9624], ["O", 0.3524, 0.8152, 0.6986], ["O", 0.3417, 0.1972, 0.6394], ["O", 0.2569, 0.0977, 0.7987], ["Hf", 0.6941, 0.1681, 0.9341], ["O", 0.4417, 0.0988, 0.7405], ["O", 0.8431, 0.172, 0.9615], ["Hf", 0.0004, 0.1718, 0.9347], ["O", 0.7418, 0.4078, 0.6854], ["O", 0.0293, 0.2, 0.8649], ["Zn", 0.0045, 0.3259, 0.6601], ["O", 0.0434, 0.6124, 0.9088], ["O", 0.1151, 0.9118, 0.7538], ["O", 0.3577, 0.4658, 0.9132], ["O", 0.5598, 0.5977, 0.718], ["O", 0.4374, 0.3113, 0.6984], ["O", 0.1092, 0.9296, 0.8545], ["Hf", 0.4467, 0.1788, 0.7801], ["Hf", 0.4876, 0.9298, 0.7265], ["O", 0.5213, 0.0535, 0.9629], ["Hf", 0.3379, 0.3036, 0.938], ["Hf", 0.981, 0.7308, 0.774], ["Hf", 0.8607, 0.5125, 0.9335], ["O", 0.1342, 0.7516, 0.8031], ["O", 0.9825, 0.6662, 0.6876], ["Hf", 0.5893, 0.0722, 0.8293], ["O", 0.393, 0.7999, 0.7584], ["O", 0.7252, 0.3778, 0.741], ["Hf", 0.1116, 0.5852, 0.8316], ["O", 0.1368, 0.8183, 0.6377], ["O", 0.4772, 0.4869, 0.9605], ["Zn", 0.2292, 0.0354, 0.7227], ["O", 0.9728, 0.4593, 0.6382], ["O", 0.8329, 0.6597, 0.9595], ["O", 0.0234, 0.5472, 0.9611], ["O", 0.6806, 0.8526, 0.6418], ["Hf", 0.0099, 0.8427, 0.6681], ["O", 0.8302, 0.8235, 0.6885], ["O", 0.9621, 0.1592, 0.6883], ["Hf", 0.9033, 0.232, 0.7939], ["Hf", 0.2096, 0.3795, 0.8812], ["Zn", 0.8698, 0.5277, 0.6566], ["Hf", 0.7628, 0.8613, 0.798], ["Hf", 0.5834, 0.6117, 0.8625], ["O", 0.235, 0.8751, 0.9083], ["Hf", 0.3112, 0.8543, 0.6605], ["O", 0.7952, 0.3392, 0.9082], ["O", 0.4307, 0.0018, 0.7999], ["O", 0.1811, 0.1856, 0.7389], ["Zn", 0.6732, 0.5211, 0.7644], ["O", 0.6606, 0.7102, 0.7714], ["O", 0.1748, 0.338, 0.64], ["Hf", 0.9048, 0.2799, 0.8797], ["O", 0.5054, 0.5137, 0.6424], ["O", 0.8246, 0.1601, 0.6402], ["O", 0.1725, 0.1962, 0.9093], ["O", 0.0266, 0.1629, 0.8022], ["Hf", 0.7339, 0.7872, 0.7291], ["O", 0.0912, 0.4543, 0.8637], ["O", 0.5587, 0.9139, 0.8546], ["O", 0.9528, 0.9784, 0.9563], ["Hf", 0.3419, 0.3466, 0.6613], ["O", 0.4404, 0.2239, 0.9193], ["O", 0.6816, 0.7548, 0.8338], ["Zn", 0.054, 0.0479, 0.8733]]}, "definitions": "The barrier for holes is the channel's valence edge less the insulator's, and that for electrons is the insulator's conduction edge less the channel's. By our own rule, the glass's valence edge passes over one filled level for every 20 anions, which in oxides usually puts it 0.2 to 0.7 eV under the highest, and with nitrogen can put it further. Its conduction edge passes over up to as many empty levels that are spread over fewer than ten atoms.", "run_times": ["r²SCAN and HSE06 on the channel's crystal (4 atoms): 11 s on 16 vCPUs (Intel Xeon).", "melt, quench and vibrations of the glass with PET-MAD, 6 runs (98 atoms): 1,571 to 3,430 s each on 4 vCPUs (AMD EPYC).", "r²SCAN relaxation of the glass in the DFT code, 6 runs (98 atoms): 182 to 268 s each on 16 vCPUs (AMD EPYC, Intel Xeon).", "levels of the glass in the DFT code, once with HSE06 and twice with dielectric-dependent PBE0, 6 runs (98 atoms): 404 to 908 s each on 16 vCPUs (AMD EPYC, Intel Xeon).", "melt and quench of the insulator on the channel with PET-MAD, 10 runs (289 atoms): 1,062 to 3,374 s each on 16 vCPUs (AMD EPYC, Intel Xeon).", "r²SCAN relaxation of the stack in the DFT code, 10 runs (379 atoms): 439 to 1,462 s each on 16 vCPUs (AMD EPYC, Intel Xeon)."]}